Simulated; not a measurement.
{"formula": "Sc3Rh2Sn", "space_group": "P4/mmm", "property": "orbital make-up of the electronic states", "method": {"name": "r²SCAN, with Löwdin's projections of the states", "program": "our DFT code", "known_error": "In our tests on 61 crystals, our DFT code and VASP agreed within 0.05 eV on a centre and 1 point on a share nine times in ten, but another choice of orbitals often changes a share by 10 to 60% of itself, and typically moves a centre by 0.1 eV, or by 0.3 for an early metal's d and 0.7 for a metal's p."}, "notes": ["Our DFT code projects the states on free atoms' orbitals, made orthogonal by Löwdin's method, and our own script averages over energy, so counts and shares are approximate.", "A shell's centre is the mean energy of the middle 80% of its filled states, over all its element's atoms, and its marks are the means around their 10% and 90% points. Its count includes its share of the bonds, so a formally empty shell has one too.", "Energies are from the Fermi level, and states are counted down to −12 eV, or −17 for Sc 3d, Sn 5s and Sn 5p. A shell may have gaps between its marks, so its centre is a mean and needn't be a level. Weight in a distant band can pull a mark far out, and the centre too.", "Densities of states are of both spins, and are converged to about 5%, except beside narrow peaks and in dips. Those at the Fermi level are averaged over about 0.1 eV, so beside a steep edge they take in its tail.", "The rest of the states lies in shells that aren't named, such as most elements' outer s, or in no orbital, as between the atoms. Most metals' empty p shells aren't projected on, so their neighbours' counts and shares take in part of that weight.", "The d shell of Sc is wide enough to take in part of the neighbours' states, so its weight in the filled states and at the Fermi level can be too high.", "These states are calculated without spin–orbit coupling, which would split Sn 5p."], "values": {"filled_shells": {"Sc 3d": {"electrons_per_atom": 1.8, "centre_eV": -2.51, "lower_mark_eV": -4.3, "upper_mark_eV": -0.5}, "Rh 4d": {"electrons_per_atom": 8.4, "centre_eV": -2.98, "lower_mark_eV": -4.1, "upper_mark_eV": -1.8}, "Sn 5s": {"electrons_per_atom": 1.4, "centre_eV": -7.75, "lower_mark_eV": -10.1, "upper_mark_eV": -3.1}, "Sn 5p": {"electrons_per_atom": 3.0, "centre_eV": -3.12, "lower_mark_eV": -6.8, "upper_mark_eV": -0.9}}, "states_at_the_fermi_level_per_eV_per_atom": 0.38, "mean_states_per_eV_per_atom_in_ranges_from_the_fermi_level": {"−1.5 to 0 eV": 0.42, "−0.3 to 0 eV": 0.33, "0 to 0.3 eV": 0.49, "0 to 1.5 eV": 0.97}, "shares_at_the_fermi_level_percent": {"Sc 3d": 64, "Rh 4d": 12, "Sn 5p": 9, "Sn 5s": 1, "the rest": 13}, "states_at_the_fermi_level_per_eV_per_atom_of_its_element": {"Sc 3d": 0.48, "Rh 4d": 0.14, "Sn 5s": 0.031, "Sn 5p": 0.21}}, "structure": {"cell": {"a": 3.167, "c": 11.172}, "sites": [["Sc", "1a", 0, 0, 0], ["Sc", "2g", 0, 0, 0.2955], ["Rh", "2h", 0.5, 0.5, 0.1503], ["Sn", "1d", 0.5, 0.5, 0.5]], "relaxed_in": "r²SCAN", "starting_structure": "a calculated one from the Alexandria database"}, "ground_state": {"method": "r²SCAN", "program": "our DFT code", "energy_above_hull_meV_per_atom": 63, "magnetic_order": "none"}, "notes_on_the_results": {"notes": ["Within 1.5 eV of the Fermi level the density of states, per eV and atom and averaged over about 0.1 eV, is highest (1.51) at the upper end of that range. Within 1.5 eV of the Fermi level it is lowest (0.33) at −0.15 eV."]}, "run_times": {"this_property": ["Our DFT code, r²SCAN single point with density of states (6 atoms, 484 k-points, 2,646-point k-mesh for the density of states): 27 s on 4 vCPUs (AMD EPYC)."]}}